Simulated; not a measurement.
{"formula": "YCuSn", "space_group": "P4/nmm", "property": "band gap", "method": {"name": "HSE06, without phonons or spin–orbit coupling", "program": "dft", "known_error": "In our tests HSE06 closed several narrow gaps, of up to 0.3 eV, and an optical one of 0.75 eV. A zero can also be false where the real crystal has a lower symmetry."}, "caution": "The crystal's structure or ground state is in some doubt; see the notes after the results.", "values": {"band_gap_eV": 0.0, "band_gap_with_spin_orbit_eV": null}, "structure": {"origin_choice": 2, "cell": {"a": 4.419, "c": 6.759}, "sites": [["Y", "2c", 0.25, 0.25, 0.2945], ["Cu", "2a", 0.75, 0.25, 0], ["Sn", "2c", 0.25, 0.25, 0.7666]], "relaxed_in": "r²SCAN", "starting_structure": "a calculated one from the Alexandria database"}, "ground_state": {"method": "r²SCAN", "program": "dft", "energy_above_hull_meV_per_atom": 47, "band_gap_eV": 0.0, "band_gap_with_spin_orbit_eV": 0.0, "magnetic_order": "none"}, "notes_on_the_results": {"notes": ["HSE06 with spin–orbit coupling wasn't run, since so plain a metal would have no gap with it either.", "The remaining notes are on the crystal's structure and ground state.", "The crystal lies 47 meV per atom above another structure of this formula, one from our own calculations in space group F-43m."]}, "run_times": {"this_property": ["HSE06 single point with band energies (6 atoms, 108 k-points, bands at 5 k-points): 25 s on 16 vCPUs (Intel Xeon)."]}}